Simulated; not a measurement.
{"formula": "CaSc2SiN4", "space_group": "Cmcm", "property": "effective masses", "method": {"name": "r²SCAN without spin–orbit coupling or phonons, as the bare bands' conductivity masses, averaged over each edge's carriers at 300 K", "program": "The DFT code and BoltzTraP2 26.3.1", "known_error": "In our tests against HSE06 with spin–orbit coupling, r²SCAN's mean masses were 8% off for the electrons of 12 semiconductors and 13% off for the holes of nine, which were mostly too light."}, "notes": ["A carrier's mass is the harmonic mean over directions.", "The distance to the next band is the least at one k-point, among the states within 0.1 eV of the edge.", "Coordinates of k are in the reciprocal axes of the conventional cell.", "The remaining notes are on the crystal's structure and ground state.", "The gap in r²SCAN is typically 20 to 30% too narrow, by our tests."], "structure": {"cell": {"a": 3.125, "b": 11.001, "c": 11.002}, "sites": [["Ca", "4c", 0, 0.0988, 0.25], ["Sc", "8f", 0, 0.3694, 0.0365], ["Si", "4c", 0, 0.8279, 0.25], ["N", "4a", 0, 0, 0], ["N", "4c", 0, 0.4155, 0.25], ["N", "8f", 0, 0.2588, 0.6219]], "relaxed_in": "r²SCAN", "starting_structure": "a calculated one from the Alexandria database"}, "values": {"electron_mass_mₑ": 0.49, "electron_masses_by_direction_mₑ": {"along a": 0.3, "along b": 0.57, "along c": 0.93}, "electron_density_of_states_mass_mₑ": 0.53, "effective_density_of_conduction_states_at_300_K_per_cm3": 9.7e+18, "conduction_bottom_at": "zone-boundary point k = (0, 1, 0)", "distance_to_the_next_conduction_band_eV": 0.48, "hole_mass_mₑ": 0.73, "hole_masses_by_direction_mₑ": {"along c": 0.56, "along b": 0.59, "along a": 1.6}, "hole_density_of_states_mass_mₑ": 0.82, "effective_density_of_valence_states_at_300_K_per_cm3": 1.9e+19, "valence_top_at": "Γ", "distance_to_the_next_valence_band_eV": 0.2}, "ground_state": {"method": "r²SCAN", "program": "dft", "energy_above_hull_meV_per_atom": 96, "magnetic_order": "none"}, "run_times": {"this_property": ["r²SCAN single point with band energies (16 atoms, 40 k-points, bands at 68 k-points): 19 s on 4 vCPUs (AMD EPYC).", "r²SCAN single point with band energies, 5 runs (16 atoms, 40 k-points): from 7 s (bands at 132 k-points) to 15 s (bands at 165 k-points) on 16 vCPUs (AMD EPYC), summing to 56 s.", "BoltzTraP2, band interpolation and Boltzmann transport (16 atoms, 6 bands, 575 irreducible k-points): 20 s on 4 vCPUs (AMD EPYC).", "Together these used 18 vCPU-minutes."]}}